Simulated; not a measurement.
{"formula": "Zr4GeAs", "space_group": "P4/mcc", "property": "electric field gradients and quadrupole couplings", "method": {"name": "r²SCAN", "program": "dft", "known_error": "In our tests on 74 crystals, 83 quadrupole couplings of various elements lay typically 10% from the measured ones, and within 25% four times in five, though small ones can be far off."}, "notes": ["The gradients are for atoms at rest. Vzz is the tensor's principal value of largest size. A coupling is the size of eQVzz/h, for the isotope's tabulated quadrupole moment Q (Stone, IAEA, INDC(NDS)-0833, 2021)."], "caution": "Some of these results are doubtful; see the notes after them.", "structure": {"cell": {"a": 6.606, "c": 5.471}, "sites": [["Zr", "8m", 0.1572, 0.343, 0], ["Ge", "2a", 0, 0, 0.25], ["As", "2c", 0.5, 0.5, 0.25]], "relaxed_in": "r²SCAN", "starting_structure": "a calculated one from the Alexandria database"}, "values": {"sites": {"Zr": {"Vzz_1e21_V_per_m2": 1.46, "asymmetry": 0.7, "isotope": "91Zr", "quadrupole_coupling_size_MHz": 6.22, "highest_NQR_line_MHz": 1.73}, "Ge": {"Vzz_1e21_V_per_m2": 13.2, "asymmetry": 0.0, "isotope": "73Ge", "quadrupole_coupling_size_MHz": 62.6, "highest_NQR_line_MHz": 10.4}, "As": {"Vzz_1e21_V_per_m2": 17.6, "asymmetry": 0.0, "Vzz_axis": "along c (towards a neighbouring As)", "isotope": "75As", "quadrupole_coupling_size_MHz": 132, "highest_NQR_line_MHz": 66.2}}}, "ground_state": {"method": "r²SCAN", "program": "dft", "energy_above_hull_meV_per_atom": 17, "magnetic_order": "none"}, "notes_on_the_results": {"notes": ["By Löwdin's projections, As's p orbital along the axis of Vzz holds 1.06 electrons, and the two across it 1.34 each on average. These counts move charge from anions to cations, so they compare only between sites with like neighbours, and to about 0.03 electron. In our tests such counts followed large changes of a gradient, but not always those of about 10%.", "At Zr and Ge, a coarser mesh of k-points may change the gradient by up to a quarter, or by 0.04 × 10²¹ V/m² where it is small."]}, "run_times": {"this_property": ["r²SCAN single point with electric field gradients (12 atoms, 768 k-points): 10 s on 16 vCPUs (AMD EPYC).", "r²SCAN single point with electric field gradients (12 atoms, 360 k-points): 22 s on 4 vCPUs (AMD EPYC).", "r²SCAN single point (12 atoms, 360 k-points): 30 s on 4 vCPUs (AMD EPYC).", "Together these used 6.1 vCPU-minutes."]}}